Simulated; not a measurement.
{"formula": "InGa2Sn", "space_group": "Cmcm", "property": "orbital make-up of the electronic states", "method": {"name": "r²SCAN, with Löwdin's projections of the states", "program": "our DFT code", "known_error": "In our tests on 61 crystals, our DFT code and VASP agreed within 0.05 eV on a centre and 1 point on a share nine times in ten, but another choice of orbitals often changes a share by 10 to 60% of itself, and typically moves a centre by 0.1 eV, or by 0.3 for an early metal's d and 0.7 for a metal's p."}, "notes": ["Our DFT code projects the states on free atoms' orbitals, made orthogonal by Löwdin's method, and our own script averages over energy, so counts and shares are approximate.", "A shell's centre is the mean energy of the middle 80% of its filled states, over all its element's atoms, and its marks are the means around their 10% and 90% points. Its count includes its share of the bonds, so a formally empty shell has one too.", "Energies are from the Fermi level, and states are counted down to −17 eV. A shell may have gaps between its marks, so its centre is a mean and needn't be a level. Weight in a distant band can pull a mark far out, and the centre too.", "Densities of states are of both spins, and are converged to about 5%, except beside narrow peaks and in dips. Those at the Fermi level are averaged over about 0.1 eV, so beside a steep edge they take in its tail.", "The rest of the states lies in shells that aren't named, such as most elements' outer s, or in no orbital, as between the atoms.", "These states are calculated without spin–orbit coupling, which would split In 5p and Sn 5p.", "The remaining notes are on the crystal's structure and ground state.", "r²SCAN puts grey tin, the reference for Sn, about 0.1 eV per atom too far below white tin, the metal (against the real difference in Mehl et al., arXiv:2010.07168). So a metal's formation energy can be about 0.1 eV too high for each Sn atom, as our fit to measured intermetallics also finds, with a wide scatter. That changes its energy above the hull only where elemental Sn is a competing phase."], "caution": "The crystal's structure or ground state is in some doubt; see the notes after the results.", "values": {"filled_shells": {"In 5s": {"electrons_per_atom": 1.3, "centre_eV": -4.24, "lower_mark_eV": -8.4, "upper_mark_eV": -1.0}, "In 5p": {"electrons_per_atom": 1.4, "centre_eV": -4.29, "lower_mark_eV": -9.4, "upper_mark_eV": -0.6}, "Ga 4s": {"electrons_per_atom": 1.3, "centre_eV": -5.63, "lower_mark_eV": -9.7, "upper_mark_eV": -1.4}, "Ga 4p": {"electrons_per_atom": 1.9, "centre_eV": -3.93, "lower_mark_eV": -8.8, "upper_mark_eV": -0.7}, "Sn 5s": {"electrons_per_atom": 1.4, "centre_eV": -6.84, "lower_mark_eV": -10.1, "upper_mark_eV": -2.1}, "Sn 5p": {"electrons_per_atom": 2.4, "centre_eV": -3.35, "lower_mark_eV": -7.8, "upper_mark_eV": -0.6}}, "states_at_the_fermi_level_per_eV_per_atom": 0.4, "mean_states_per_eV_per_atom_in_ranges_from_the_fermi_level": {"−1.5 to 0 eV": 0.4, "−0.3 to 0 eV": 0.39, "0 to 0.3 eV": 0.44, "0 to 1.5 eV": 0.45}, "shares_at_the_fermi_level_percent": {"Ga 4p": 32, "Sn 5p": 23, "In 5p": 17, "Ga 4s": 14, "In 5s": 7, "Sn 5s": 5, "the rest": 3}, "states_at_the_fermi_level_per_eV_per_atom_of_its_element": {"In 5s": 0.12, "In 5p": 0.27, "Ga 4s": 0.11, "Ga 4p": 0.26, "Sn 5s": 0.076, "Sn 5p": 0.36}}, "structure": {"cell": {"a": 4.29, "b": 11.792, "c": 7.272}, "sites": [["In", "4c", 0, 0.0575, 0.25], ["Ga", "8f", 0, 0.3907, 0.046], ["Sn", "4c", 0, 0.7762, 0.25]], "relaxed_in": "r²SCAN", "starting_structure": "a calculated one from the Alexandria database"}, "ground_state": {"method": "r²SCAN", "program": "our DFT code", "energy_above_hull_meV_per_atom": 113, "magnetic_order": "none"}, "notes_on_the_results": {"notes": ["Within 1.5 eV of the Fermi level the density of states, per eV and atom and averaged over about 0.1 eV, is highest (0.50) at +1.35 eV. Within 1.5 eV of the Fermi level it is lowest (0.36) at −0.45 eV.", "The remaining notes are on the crystal's structure and ground state.", "Started from a learned potential's guess instead, DFT relaxes the crystal into another form, with space group Cmcm and 23.07 Å³ per atom, which is 7 meV per atom lower, and which the energy above the hull doesn't count."]}, "run_times": {"this_property": ["Our DFT code, r²SCAN single point with density of states (8 atoms, 405 k-points, 2,304-point k-mesh for the density of states): 28 s on 16 vCPUs (Intel Xeon)."]}}